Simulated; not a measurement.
{"formula": "K2PbUTe4", "space_group": "P2/m", "property": "orbital make-up of the electronic states", "method": {"name": "r²SCAN+rVV10, with Löwdin's projections of the states", "program": "our DFT code", "known_error": "In our tests on 61 crystals, our DFT code and VASP agreed within 0.05 eV on a centre and 1 point on a share nine times in ten, but another choice of orbitals often changes a share by 10 to 60% of itself, and typically moves a centre by 0.1 eV, or by 0.3 for an early metal's d and 0.7 for a metal's p."}, "notes": ["Our DFT code projects the states on free atoms' orbitals, made orthogonal by Löwdin's method, and our own script averages over energy, so counts and shares are approximate.", "A shell's centre is the mean energy of the middle 80% of its filled states, over all its element's atoms, and its marks are the means around their 10% and 90% points. Its count includes its share of the bonds, so a formally empty shell has one too.", "In reality the 5f states of U are much changed by spin–orbit coupling and by correlation, which are left out, so their figures are only a rough guide.", "The shares of the highest filled and the lowest empty state are means over any states that are degenerate with them. Those within 0.3 eV can differ, since a flatter band nearby can outweigh that state.", "The rest of the states lies in shells that aren't named, such as most elements' outer s, or in no orbital, as between the atoms. Most metals' empty p shells aren't projected on, so their neighbours' counts and shares take in part of that weight.", "The d shell of U is wide enough to take in part of the neighbours' states, so its weight in the filled states can be too high.", "These states are calculated without spin–orbit coupling, which would split Pb 6p and Te 5p.", "The remaining notes are on the crystal's structure and ground state.", "A partly filled 5f shell has several states in r²SCAN, and a calculation can end in one that is up to 0.1 eV per atom above the lowest, with another gap and another ranking of the magnetic orders.", "The ground state's moments on uranium are the spins alone, without the orbital moments that spin–orbit coupling brings. The real moments on uranium, and their order, may be quite different, or they may vanish.", "With moments on an open 5f shell, the gap in r²SCAN+rVV10 was typically one to two thirds of HSE06's in our tests, both without spin–orbit coupling, which may narrow them.", "With spin–orbit coupling a gap in r²SCAN+rVV10 is usually too narrow, so it needn't be nearer the real one than the gap without.", "r²SCAN+rVV10 can choose the wrong magnetic order, or give one to a crystal that really has none."], "values": {"filled_shells": {"K 3p": {"electrons_per_atom": 6.0, "centre_eV": -14.05, "lower_mark_eV": -14.3, "upper_mark_eV": -13.8}, "Pb 6s": {"electrons_per_atom": 2.0, "centre_eV": -7.28, "lower_mark_eV": -10.1, "upper_mark_eV": -1.5}, "Pb 6p": {"electrons_per_atom": 1.8, "centre_eV": null, "lower_mark_eV": null, "upper_mark_eV": -1.5}, "U 6d": {"electrons_per_atom": 2.4, "centre_eV": null, "lower_mark_eV": null, "upper_mark_eV": -1.2}, "U 5f": {"electrons_per_atom": 2.9, "centre_eV": -0.7, "lower_mark_eV": -1.6, "upper_mark_eV": -0.2}, "Te 5s": {"electrons_per_atom": 1.7, "centre_eV": -10.39, "lower_mark_eV": -10.9, "upper_mark_eV": -9.1}, "Te 5p": {"electrons_per_atom": 4.6, "centre_eV": -1.85, "lower_mark_eV": -3.1, "upper_mark_eV": -0.8}}, "shares_within_0.3_eV_of_the_valence_band_top_percent": {"U 5f": 71, "Te 5p": 24, "U 6d": 3, "Pb 6p": 1, "Pb 6s": 1, "the rest": 1}, "shares_within_0.3_eV_of_the_conduction_band_bottom_percent": {"U 5f": 76, "Te 5p": 20, "U 6d": 1, "Pb 6p": 1, "the rest": 3}, "shares_of_the_highest_filled_state_percent": {"U 5f": 69, "Te 5p": 30, "the rest": 1}, "shares_of_the_lowest_empty_state_percent": {"U 5f": 81, "Te 5p": 15, "Te 5s": 1, "the rest": 3}}, "structure": {"cell": {"a": 8.001, "b": 4.598, "c": 8.414, "beta": 107.89}, "sites": [["K", "1a", 0, 0, 0], ["K", "1e", 0.5, 0.5, 0], ["Pb", "1f", 0, 0.5, 0.5], ["U", "1g", 0.5, 0, 0.5], ["Te", "2m", 0.2575, 0, 0.715], ["Te", "2n", 0.2746, 0.5, 0.2873]], "relaxed_in": "r²SCAN+rVV10", "starting_structure": "a calculated one from the Alexandria database"}, "ground_state": {"method": "r²SCAN+rVV10", "program": "our DFT code", "energy_above_hull_meV_per_atom": 0, "magnetic_order": "antiferromagnetic"}, "notes_on_the_results": {"notes": ["Part of Pb 6p lies far down, among the s bands, which pull its lower mark down to −9.9 eV, and can pull its centre too, which comes out at −3.28 eV, so neither is given as a value.", "Part of U 6d lies far down, among the s bands, which pull its lower mark down to −10.4 eV, and can pull its centre too, which comes out at −3.15 eV, so neither is given as a value.", "Energies are from the valence-band top, and states are counted down to −12 eV, or −17 for K 3p, Pb 6s, Pb 6p, U 6d, Te 5s and Te 5p. A shell may have gaps between its marks, so its centre is a mean and needn't be a level. Weight in a distant band can pull a mark far out, and the centre too.", "The highest energy at which K 3p holds most of the states is −13.81 eV, and the next band begins 2.40 eV above that."]}, "run_times": {"this_property": ["Our DFT code, r²SCAN+rVV10 single point with density of states (16 atoms, 63 k-points, 360-point k-mesh for the density of states, spin-polarised): 3.8 min on 16 vCPUs (Intel Xeon)."]}}